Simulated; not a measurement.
{"formula": "TmAl", "space_group": "Pbcm", "property": "optical response and colour of a metal", "method": {"name": "r²SCAN", "program": "our DFT code", "known_error": "In our tests on 21 metals, its reflectance near 633 nm missed the measured one by 4 percentage points in the median, but by 19 to 28 in copper, TiN and AuAl₂, and in an earlier test by 38 in VN."}, "notes": ["The spectrum is that of independent particles, without local fields or spin–orbit coupling. The free electrons' damping isn't calculated, but taken as 0.1 eV. The transitions between bands are smeared by 0.1 eV, and their lifetimes, which would smooth peaks and dips, are left out.", "A reflectance is a flat surface's at normal incidence, and the colour is that of its mirror reflection in daylight. They and ε are means over polarisations. The film is free-standing and has that mean ε, and the sunlight is AM1.5G. The sphere is far smaller than the wavelength, and a value for a range is a mean over photon energy.", "The 4f electrons of Tm are held in the core, so every transition from or to them is missing.", "The lowest plasmon is taken as the first energy at which ε₁ rises through zero with an ε₂ under 2, or under 5 if that zero is sharp. The strongest peak of energy loss can lie far higher. Over 8 eV ε₁ often grazes zero, so the plasmon can be many eV wide, and another zero could have counted. Its energy hasn't been tested against measurement.", "The remaining notes are on the crystal's structure and ground state.", "Tm is calculated as trivalent, with its 4f electrons held in the core, so their moment and levels are left out. Its PAW file is pslibrary's, regenerated with an added f projector that was set by agreement with VASP."], "caution": "The crystal's structure or ground state is in some doubt; see the notes after the results.", "values": {"unscreened_plasma_energy_of_free_electrons_eV": 2.46, "least_unscreened_plasma_energy_over_polarisations_eV": 1.87, "polarisation_of_plasmon_and_onset": "along c", "lowest_plasmon_eV": 14.31, "interband_onset_eV": null, "reflectance_percent": {"450 nm": 52, "550 nm": 55, "633 nm": 58, "650 nm": 59}, "permittivity_at_633_nm": {"ε1": -4.0, "ε2": 20}, "interband_ε2": {"0.5 eV": 69, "0.75 eV": 48, "1 eV": 42, "1.25 eV": 32, "1.5 eV": 30, "2 eV": 20, "3 eV": 12, "5 eV": 7.8}, "plasmonic_quality_−ε1/ε2_at_633_nm": 0.2, "colour_CIELAB": {"L*": 79, "a*": 2, "b*": 3, "C*": 4}, "sunlight_absorbed_by_an_opaque_piece_percent": 41, "daylight_through_a_10_nm_film_percent": 25, "width_of_hyperbolic_range_eV": 0.0, "absorption_of_a_small_sphere_in_water_um2_per_um3": {"400 to 700 nm": 17, "700 to 1350 nm": 4.6}, "mean_interband_ε2_from_800_to_2500_nm": 43}, "structure": {"cell": {"a": 5.755, "b": 11.231, "c": 5.533}, "sites": [["Tm", "4d", 0.1011, 0.168, 0.25], ["Tm", "4d", 0.339, 0.4836, 0.25], ["Al", "4c", 0.5678, 0.25, 0], ["Al", "4d", 0.1596, 0.9025, 0.25]], "relaxed_in": "r²SCAN", "starting_structure": "a calculated one from the Materials Project"}, "ground_state": {"method": "r²SCAN", "program": "our DFT code", "energy_above_hull_meV_per_atom": 0, "magnetic_order_without_4f_moments": "none"}, "notes_on_the_results": {"notes": ["The free electrons' plasma energy is 2.46 eV (1.9 along a, 2.2 along b and 3.1 along c). The plasmon is given for light polarised along c, where the crystal conducts best. With the transitions between bands, the lowest plasmon lies at 14.31 eV, where that polarisation's ε₁ rises through zero and ε₂, with the free electrons' part, is 0.17.", "For light polarised along c, the ε₂ of the transitions between bands is already over 1 at 0.3 eV, the lowest energy that is looked at, so no onset is given. A clear window, in which it stays under 1 just above the plasmon, is looked for only where the plasmon lies under 5 eV.", "At 633 nm, depending on the polarisation, it reflects 61% along a, 57% along b and 57% along c, a contrast of 4 points.", "The absorption of a small sphere of it in water has no strong, clear peak between 0.5 and 5 eV, but rises to 68 μm² per μm³ by 5 eV. The sphere's plasmon needs ε₁ near −3.5 and a small ε₂.", "From 0.3 eV, the lowest energy that is looked at, to 1.60 eV, ε₁ is negative for one polarisation and positive for another, and that is the widest of several such stretches. But to count as hyperbolic it has to be larger in size than ε₂ in both, and no such range is 0.05 eV wide. Within that stretch it comes nearest at 0.33 eV, where ε is 25 + 68i along a, −5.0 + 77i along b and −46 + 124i along c.", "The remaining notes are on the crystal's structure and ground state.", "Learned potentials relaxed some other structures of this formula and put them higher, and DFT didn't calculate them, so one may still be lower."]}, "run_times": {"this_property": ["Our DFT code, r²SCAN single point with independent-particle optics (16 atoms, 180 k-points, 141 empty bands): 18 min on 16 vCPUs (AMD EPYC)."]}}